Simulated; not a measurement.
{"formula": "PtCrRhO6", "space_group": "P-31c", "property": "Bader charges", "method": {"name": "r²SCAN, with Bader's analysis of the density", "program": "our DFT code", "known_error": "In our tests on over 100 crystals, our DFT code's and VASP's mean charges of an element differed by 0.01 e in the median, and by about 0.3 e at most, in perchlorates, where our DFT code's match a calculation with all the electrons."}, "notes": ["A Bader charge is not an oxidation state: in a salt it's usually smaller, and in an alloy it also counts how the atoms share the space.", "Our own script averages the atoms' charges, and gives any maximum of the density on a bond between two like atoms of a non-metal or metalloid to those atoms.", "Electrons between the atoms, as in an electride, count as an atom's unless the density has a maximum there.", "The values leave out spin–orbit coupling.", "The remaining notes are on the crystal's structure and ground state.", "Without a U, r²SCAN can turn an insulating oxide or halide with moments into a metal.", "The magnetic orders were compared without spin–orbit coupling, which is strong on Rh, and can change which is lowest.", "r²SCAN can give a metal moments that are too large, or that the real one lacks, and can choose the wrong order."], "structure": {"cell": {"a": 4.96, "c": 8.477}, "sites": [["Pt", "2c", "1/3", "2/3", 0.25], ["Cr", "2d", "2/3", "1/3", 0.25], ["Rh", "2b", 0, 0, 0], ["O", "12i", 0.0134, 0.3468, 0.6256]], "relaxed_in": "r²SCAN", "starting_structure": "a calculated one from the Alexandria database"}, "values": {"mean_charges_e": {"Pt": 1.72, "Cr": 2.01, "Rh": 1.69, "O": -0.9}, "mean_basin_volumes_Å3": {"Pt": 11.9, "Cr": 6.7, "Rh": 11.0, "O": 10.1}}, "ground_state": {"method": "r²SCAN", "program": "our DFT code", "energy_above_hull_meV_per_atom": 85, "magnetic_order": "ferrimagnetic"}, "run_times": {"this_property": ["Our DFT code, r²SCAN single point with Bader charges (18 atoms, 600 k-points, spin-polarised): 23 s on 16 vCPUs (AMD EPYC)."]}}